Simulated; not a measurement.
{"formula": "CdZn7Se8", "space_group": "F-43m", "property": "Seebeck coefficient against doping and temperature", "of": {"carriers": "electrons"}, "method": {"name": "Boltzmann equation at a constant relaxation time, on r²SCAN's bands with spin–orbit coupling", "program": "The DFT code and BoltzTraP2 26.3.1"}, "notes": ["BoltzTraP2 interpolated the bands from 41 k-points that symmetry leaves distinct, and misses further points near the edges by about 3 meV.", "Each mass is that of one parabolic band with as many electrons and the same conductivity or Seebeck coefficient.", "While one sign of carrier conducts, the coefficient depends on how the relaxation time changes with energy, and not on its length. The second set of values has scattering in proportion to the density of states, which in doped crystals missed measurements by more, nearly always falling short, and sometimes had the wrong sign.", "The highest power factor is sought among the dopings of 10¹⁷ to 10²¹ per cm³ that give the coefficient the carriers' own sign, and leave the Fermi level within 0.5 eV of the gap.", "Doping only moves the Fermi level in the static crystal's bands, which is crude at 10²¹ per cm³. Phonon drag and polarons are left out, and whether the crystal can be so doped or so heated isn't calculated.", "The remaining notes are on the crystal's structure and ground state.", "The gap in r²SCAN is typically 20 to 30% too narrow, by our tests."], "caution": "Some of these results are doubtful; see the notes after them.", "structure": {"cell": {"a": 11.452}, "sites": [["Cd", "4a", 0, 0, 0], ["Zn", "4b", 0.5, 0.5, 0.5], ["Zn", "24g", 0.0007, 0.25, 0.25], ["Se", "16e", 0.3749, 0.3749, 0.3749], ["Se", "16e", 0.8692, 0.8692, 0.8692]], "relaxed_in": "r²SCAN", "starting_structure": "an ordered model of a disordered alloy, made by putting other elements into a structure from the Materials Project or the Crystallography Open Database and relaxing it with the learned potential PET-OMat"}, "values": {"net_doping_per_cm3": [1e+18, 1e+19, 1e+20, 1e+21], "seebeck_coefficient_microvolt_per_K": {"300 K": [-229, -80, -22, null], "600 K": [-319, -142, -44, null], "900 K": [-375, -190, -65, null]}, "seebeck_coefficient_with_scattering_by_density_of_states_microvolt_per_K": {"300 K": [-180, -46, -5, null], "600 K": [-263, -94, -11, null], "900 K": [-315, -132, -19, null]}, "conductivity_over_relaxation_time_1e18_per_ohm_m_s": {"300 K": [0.22, 2.0, 14, null], "600 K": [0.2, 1.9, 13, null], "900 K": [0.18, 1.8, 13, null]}, "undoped_seebeck_coefficient_microvolt_per_K": {"900 K": -619}, "undoped_seebeck_coefficient_with_scattering_by_density_of_states_microvolt_per_K": {"900 K": -859}, "undoped_conductivity_over_relaxation_time_1e18_per_ohm_m_s": {"900 K": 0.00033}, "undoped_carriers_of_each_sign_per_cm3": {"900 K": 1500000000000000.0}, "fermi_level_above_the_conduction_band_bottom_eV": {"300 K": [0.01, 0.12, 0.49, null], "600 K": [-0.06, 0.1, 0.48, null], "900 K": [-0.14, 0.07, 0.46, null]}, "conductivity_mass_in_electron_masses": {"300 K": [0.13, 0.14, 0.21, null], "600 K": [0.14, 0.15, 0.21, null], "900 K": [0.15, 0.16, 0.22, null]}, "seebeck_mass_in_electron_masses": {"300 K": [0.12, 0.13, 0.16, null], "600 K": [0.13, 0.13, 0.16, null], "900 K": [0.13, 0.14, 0.16, null]}, "highest_power_factor_over_relaxation_time_1e10_W_per_m_K2_s": {"300 K": 1.4, "600 K": 3.8, "900 K": 6.8}, "doping_at_that_power_factor_per_cm3": {"300 K": 4e+18, "600 K": 1e+19, "900 K": 2e+19}, "seebeck_coefficient_at_that_power_factor_microvolt_per_K": {"300 K": -134, "600 K": -135, "900 K": -136}, "gap_of_these_bands_eV": 1.56}, "ground_state": {"method": "r²SCAN", "program": "dft", "energy_above_hull_meV_per_atom": 12, "magnetic_order": "none"}, "notes_on_the_results": {"notes": ["The bands have a gap of 1.56 eV, against a gap of 1.68 eV without spin–orbit coupling.", "Within 0.3 eV of their bottom, the conduction bands have minima at Γ (one valley).", "The undoped values hang on the gap, and the coefficient above all on the assumption that electrons and holes have the same relaxation time. At 900 K they hold only for a perfect crystal, since a real one's defects can outnumber so few carriers. At 900 K the coefficient can be tens of μV/K off, since the sums count no state over 18 kT from the Fermi level. At 300 and 600 K the gap is too wide for the sums to give them.", "A null Seebeck coefficient at one doping is where the Fermi level would lie over 0.5 eV beyond the gap, which wasn't calculated."], "on_the_method": {"known_error": "In our only tests with gaps over 1 eV in r²SCAN, on three oxides and TiCoSb, whose gaps reach 2.2 eV, it fell short of all 14 measured coefficients, typically by a third."}}, "run_times": {"this_property": ["r²SCAN+SOC single point with band energies, 4 runs (16 atoms, 3×3×3 k-mesh): from 14 s (bands at 7 k-points) to 35 s (bands at 32 k-points) on 16 vCPUs (AMD EPYC), summing to 84 s.", "BoltzTraP2, band interpolation and Boltzmann transport (16 atoms, 24 bands, 41 irreducible k-points): 7 s on 4 vCPUs (AMD EPYC).", "BoltzTraP2, band interpolation and search for valleys (16 atoms, 24 bands, 41 irreducible k-points): 6 s on 4 vCPUs (AMD EPYC).", "Together these used 23 vCPU-minutes."]}}